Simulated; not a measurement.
{"material": "amorphous Nb₂Zr₂O₉ on monolayer WSe₂", "family": "amorphous insulators on monolayer channels", "design": {"channel": "WSe2", "host": "Zr", "guest": "Nb", "share": 0.5, "nitrogen": 0}, "what": "one cell of amorphous Nb₂Zr₂O₉", "formula": "Nb16Zr16O72", "method": "Quenched from the melt with the learned potential PET-MAD, which also gave the vibrations, and relaxed with its cell in r²SCAN (our DFT code). The gap with vibrations is from one snapshot, so its difference from the gap at rest is noisy. A gap is at Γ. It passes over one filled level for every 20 anions, and up to as many empty ones that are spread over fewer than ten atoms. The number of empty levels that are passed over is 0 in r²SCAN, 0 in HSE06, and in dielectric-dependent PBE0 0 at rest and 1 in the snapshot. So those four gaps may not all end on the same level. With no empty level passed over in each, and the same filled ones, the gaps would be 3.39, 4.42, 5.05 and 4.84 eV. Our DFT code is version 0.2.0, and VASP is version 6.6.1, in our patched build r10. PET-MAD gives forces in two ways, as the gradient of its energy and by a quicker direct prediction, which needn't agree with it. This cell was quenched with the gradient, and the glasses in the method's own check against measurements with the direct forces. The optical permittivity is from r²SCAN in VASP.", "check_against_measurements": {"summary": "This method failed its check, against 20 barriers for holes by photoemission on MoS₂ and WS₂ of one or more layers. A change of insulator was 1.31 eV off (root mean square), where 0.5 was allowed and predicting no change gives 1.28. The values were 1.0 eV off, and the worst, one each of TiO₂ and ZnO, 2.5 eV. Three changes of channel on silica were 0.95 eV off, against 0.57. Six conduction edges by internal photoemission were from 0.4 eV too low to 1.4 eV too high. These figures are from before hydrogen was tethered to the anions in the melt. The channel's gap, which the barrier for electrons subtracts, is unchecked, as are the density, the permittivity and the bonds.", "properties": {}}, "caveats": ["By our own rule, a cell is partly crystallised if its cations' strongest Bragg peak is over half a perfect crystal's. Glassy ones have 0.15 to 0.4 of it, and some lie between.", "The hybrid's gaps of these glasses can miss those of real films by about 2 eV either way. Silica's is 9.9 eV against a measured 8.9 (Afanas'ev and Stesmans, 2000)."], "quench_ps": 14.1, "partly_crystallised": false, "density_g_cm3": 4.555, "optical_permittivity_zz": 4.257, "gap_ev": {"r2scan": 3.389, "hse06": 4.417, "dielectric_dependent_pbe0": 5.047, "dielectric_dependent_pbe0_with_vibrations": null}, "cations": {"Nb": {"anions_around": 5.438, "median_bond_angstrom": 1.964}, "Zr": {"anions_around": 6.312, "median_bond_angstrom": 2.131}}, "largest_force_left_ev_angstrom": 0.051, "structure_from_learned_potential": {"lattice_angstrom": [[11.491, 0.0, 0.0], [0.0, 11.491, 0.0], [0.0, 0.0, 11.491]], "sites_fractional": [["Nb", 0.647, 0.0158, 0.4692], ["Nb", 0.8434, 0.3873, 0.4536], ["O", 0.2927, 0.6436, 0.074], ["O", 0.1569, 0.8223, 0.9817], ["O", 0.9816, 0.4966, 0.7883], ["O", 0.6963, 0.3481, 0.1318], ["O", 0.2145, 0.8362, 0.345], ["Zr", 0.0357, 0.8491, 0.3086], ["O", 0.1174, 0.6221, 0.6225], ["O", 0.425, 0.7704, 0.7389], ["Nb", 0.3968, 0.4153, 0.7503], ["O", 0.3184, 0.1011, 0.1616], ["O", 0.9003, 0.717, 0.6706], ["Zr", 0.8371, 0.624, 0.8013], ["Nb", 0.4548, 0.1274, 0.648], ["Nb", 0.1016, 0.123, 0.1038], ["O", 0.5326, 0.9835, 0.6048], ["O", 0.5173, 0.733, 0.0063], ["O", 0.9793, 0.7071, 0.9034], ["O", 0.6467, 0.0055, 0.31], ["O", 0.0617, 0.0398, 0.9519], ["Nb", 0.4227, 0.7138, 0.134], ["Zr", 0.2242, 0.2382, 0.5313], ["O", 0.339, 0.3627, 0.1285], ["Zr", 0.7113, 0.8378, 0.2742], ["O", 0.6206, 0.318, 0.9291], ["O", 0.857, 0.2993, 0.9023], ["Zr", 0.0283, 0.7795, 0.585], ["O", 0.7841, 0.6591, 0.2199], ["O", 0.2839, 0.7393, 0.5453], ["O", 0.6852, 0.3485, 0.5639], ["O", 0.1592, 0.8201, 0.7272], ["O", 0.553, 0.9818, 0.9574], ["O", 0.307, 0.0924, 0.6124], ["Zr", 0.9354, 0.5921, 0.2735], ["O", 0.5432, 0.1698, 0.4902], ["Zr", 0.3009, 0.9715, 0.2943], ["Zr", 0.6711, 0.6608, 0.0727], ["O", 0.9917, 0.7027, 0.4078], ["O", 0.7847, 0.5373, 0.4755], ["O", 0.6774, 0.8557, 0.4824], ["O", 0.9527, 0.1788, 0.0882], ["Zr", 0.6428, 0.5295, 0.5901], ["Zr", 0.5801, 0.8063, 0.6549], ["O", 0.6669, 0.9001, 0.7749], ["O", 0.275, 0.3483, 0.3966], ["O", 0.4092, 0.4066, 0.9226], ["Zr", 0.788, 0.2988, 0.7149], ["O", 0.2251, 0.381, 0.8154], ["O", 0.7643, 0.5306, 0.9728], ["O", 0.901, 0.1485, 0.7428], ["O", 0.1374, 0.3691, 0.6108], ["O", 0.1887, 0.223, 0.9928], ["Nb", 0.8177, 0.393, 0.0399], ["O", 0.5723, 0.7332, 0.23], ["Nb", 0.1225, 0.4908, 0.7188], ["Zr", 0.9059, 0.1205, 0.9163], ["O", 0.2986, 0.1296, 0.3812], ["O", 0.7369, 0.3096, 0.3503], ["O", 0.5417, 0.4686, 0.7254], ["Zr", 0.1215, 0.6603, 0.0156], ["O", 0.7343, 0.0908, 0.954], ["O", 0.6459, 0.1904, 0.7361], ["Nb", 0.7112, 0.901, 0.932], ["O", 0.9217, 0.4629, 0.1374], ["O", 0.8731, 0.9357, 0.9107], ["O", 0.7719, 0.4741, 0.7231], ["O", 0.4814, 0.1819, 0.0282], ["O", 0.4908, 0.2882, 0.2688], ["Nb", 0.4067, 0.0198, 0.0347], ["Zr", 0.0424, 0.8717, 0.8658], ["Zr", 0.953, 0.0629, 0.5846], ["O", 0.7398, 0.7348, 0.9158], ["O", 0.5201, 0.6823, 0.523], ["O", 0.1483, 0.2436, 0.2166], ["O", 0.7047, 0.8537, 0.096], ["O", 0.0069, 0.9213, 0.4716], ["O", 0.7871, 0.0771, 0.5144], ["O", 0.3029, 0.0013, 0.931], ["O", 0.1166, 0.996, 0.2112], ["O", 0.3709, 0.6529, 0.2978], ["O", 0.3238, 0.5361, 0.6737], ["Nb", 0.5819, 0.3141, 0.4072], ["Nb", 0.2426, 0.3727, 0.9843], ["Nb", 0.5936, 0.163, 0.8972], ["O", 0.6795, 0.6718, 0.6939], ["O", 0.8744, 0.885, 0.2646], ["O", 0.9868, 0.9341, 0.6938], ["O", 0.5341, 0.4565, 0.4506], ["O", 0.9653, 0.4388, 0.3636], ["O", 0.0438, 0.6928, 0.1791], ["O", 0.5412, 0.5362, 0.107], ["Nb", 0.3956, 0.7401, 0.4273], ["Nb", 0.3028, 0.2605, 0.2676], ["O", 0.0831, 0.1485, 0.5184], ["O", 0.3834, 0.8834, 0.1482], ["Nb", 0.2776, 0.7074, 0.7134], ["O", 0.3909, 0.2953, 0.6343], ["Zr", 0.5209, 0.3673, 0.0792], ["O", 0.4337, 0.8955, 0.3932], ["O", 0.1294, 0.4734, 0.0221], ["O", 0.9015, 0.2981, 0.5762], ["O", 0.447, 0.1344, 0.8069], ["O", 0.2049, 0.617, 0.8373]]}, "structure_after_r2scan": {"lattice_angstrom": [[11.973, -0.009, 0.462], [-0.009, 11.342, 0.008], [0.462, 0.008, 11.018]], "sites_fractional": [["Nb", 0.6558, 0.0368, 0.4753], ["Nb", 0.8504, 0.3592, 0.4365], ["O", 0.2846, 0.6394, 0.0505], ["O", 0.1537, 0.8225, 0.9704], ["O", 0.9833, 0.5031, 0.7901], ["O", 0.65, 0.3642, 0.1782], ["O", 0.1697, 0.8528, 0.395], ["Zr", 0.0223, 0.8466, 0.2939], ["O", 0.1313, 0.6213, 0.6021], ["O", 0.4302, 0.7744, 0.737], ["Nb", 0.4029, 0.4102, 0.7408], ["O", 0.3216, 0.0884, 0.1762], ["O", 0.9205, 0.7224, 0.669], ["Zr", 0.845, 0.6341, 0.7998], ["Nb", 0.4434, 0.1347, 0.6398], ["Nb", 0.0965, 0.115, 0.1042], ["O", 0.5353, 0.9945, 0.6117], ["O", 0.5175, 0.746, 0.0107], ["O", 0.9769, 0.7134, 0.9077], ["O", 0.6621, 0.0246, 0.3098], ["O", 0.0574, 0.0412, 0.9438], ["Nb", 0.4024, 0.6928, 0.1227], ["Zr", 0.2163, 0.2284, 0.5488], ["O", 0.3192, 0.3628, 0.134], ["Zr", 0.7206, 0.8504, 0.2775], ["O", 0.6251, 0.3235, 0.9586], ["O", 0.8492, 0.3036, 0.9249], ["Zr", 0.0466, 0.791, 0.5663], ["O", 0.7747, 0.6747, 0.2192], ["O", 0.3297, 0.7213, 0.5314], ["O", 0.7218, 0.3515, 0.5682], ["O", 0.1709, 0.821, 0.7082], ["O", 0.5537, 0.9936, 0.9428], ["O", 0.2997, 0.0901, 0.6444], ["Zr", 0.9134, 0.5884, 0.2901], ["O", 0.5522, 0.1811, 0.4812], ["Zr", 0.2863, 0.9564, 0.3163], ["Zr", 0.6568, 0.6719, 0.084], ["O", 0.9783, 0.7022, 0.4085], ["O", 0.7949, 0.5259, 0.4392], ["O", 0.6733, 0.8652, 0.477], ["O", 0.9522, 0.166, 0.1069], ["Zr", 0.667, 0.5277, 0.5866], ["Zr", 0.5889, 0.805, 0.653], ["O", 0.6811, 0.9014, 0.767], ["O", 0.2547, 0.3395, 0.4042], ["O", 0.4037, 0.4076, 0.9221], ["Zr", 0.8127, 0.3062, 0.7174], ["O", 0.2322, 0.384, 0.8105], ["O", 0.7388, 0.5331, 0.9848], ["O", 0.9159, 0.1555, 0.753], ["O", 0.1268, 0.3601, 0.6241], ["O", 0.1867, 0.2201, 0.9942], ["Nb", 0.7766, 0.3939, 0.0554], ["O", 0.5673, 0.7362, 0.2631], ["Nb", 0.1237, 0.5001, 0.7154], ["Zr", 0.9019, 0.1222, 0.9312], ["O", 0.3023, 0.1202, 0.3984], ["O", 0.7561, 0.2697, 0.3411], ["O", 0.5485, 0.4529, 0.7083], ["Zr", 0.1094, 0.6606, 0.0054], ["O", 0.7309, 0.0931, 0.9716], ["O", 0.6845, 0.1969, 0.7564], ["Nb", 0.7135, 0.9098, 0.9288], ["O", 0.8769, 0.4566, 0.1483], ["O", 0.8718, 0.9398, 0.9082], ["O", 0.7839, 0.4834, 0.7257], ["O", 0.4725, 0.1815, 0.0317], ["O", 0.4657, 0.2838, 0.2642], ["Nb", 0.4076, 0.0089, 0.0411], ["Zr", 0.045, 0.8763, 0.8567], ["Zr", 0.9525, 0.0658, 0.5796], ["O", 0.7438, 0.7414, 0.9231], ["O", 0.5526, 0.6689, 0.5217], ["O", 0.1429, 0.2215, 0.2299], ["O", 0.6832, 0.8646, 0.1018], ["O", 0.9694, 0.9222, 0.4643], ["O", 0.788, 0.0822, 0.5272], ["O", 0.3155, 0.0063, 0.9319], ["O", 0.1208, 0.9784, 0.1999], ["O", 0.3644, 0.6496, 0.2944], ["O", 0.3416, 0.5386, 0.6733], ["Nb", 0.5953, 0.3075, 0.3547], ["Nb", 0.2353, 0.3744, 0.9833], ["Nb", 0.5992, 0.1672, 0.9043], ["O", 0.6917, 0.6758, 0.6915], ["O", 0.875, 0.8988, 0.2469], ["O", 0.006, 0.9397, 0.6862], ["O", 0.5707, 0.442, 0.4301], ["O", 0.9714, 0.4295, 0.3489], ["O", 0.028, 0.6913, 0.1771], ["O", 0.5126, 0.5487, 0.1153], ["Nb", 0.4533, 0.7269, 0.4015], ["Nb", 0.2902, 0.2477, 0.2726], ["O", 0.0931, 0.1298, 0.5113], ["O", 0.3644, 0.8681, 0.1544], ["Nb", 0.2921, 0.7125, 0.6968], ["O", 0.3841, 0.2979, 0.6104], ["Zr", 0.494, 0.3704, 0.086], ["O", 0.4225, 0.8886, 0.3931], ["O", 0.121, 0.4715, 0.0289], ["O", 0.9182, 0.277, 0.5584], ["O", 0.4691, 0.1845, 0.7931], ["O", 0.1967, 0.6171, 0.8265]]}, "notes_on_the_results": {"why_null": "Values of dielectric_dependent_pbe0_with_vibrations that aren't known to be sound are left out."}, "run_times": ["r²SCAN and HSE06 on the channel in our DFT code, 2 runs (3 to 12 atoms): 24 to 45 s each on 16 vCPUs (AMD EPYC, Intel Xeon).", "melt and quench of the film with PET-MAD, 16 runs (129 atoms): 1,500 to 3,827 s each on 4 vCPUs (AMD EPYC, Intel Xeon).", "relaxation of the sheet on the film with PET-MAD and D3, 16 runs (165 atoms): 243 to 749 s each on 4 vCPUs (AMD EPYC, Intel Xeon).", "r²SCAN+rVV10 relaxation of the stack in our DFT code, 16 runs (165 atoms): 70 to 288 s each on 16 vCPUs (AMD EPYC, Intel Xeon).", "melt, quench and vibrations of the glass with PET-MAD, on its energy's gradient, 6 runs (104 atoms): 2,337 to 2,603 s each on 4 vCPUs (Intel Xeon).", "r²SCAN relaxation of the glass in our DFT code, 6 runs (104 atoms): 203 to 690 s each on 16 vCPUs (AMD EPYC, Intel Xeon).", "levels of the glass in our DFT code, once with HSE06 and twice with dielectric-dependent PBE0, 6 runs (104 atoms): 228 to 450 s each on 16 vCPUs (AMD EPYC, Intel Xeon)."]}